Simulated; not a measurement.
{"formula": "CeInSn2Br8", "space_group": "P2/m", "property": "relaxed structure and formation energy", "method": {"name": "r²SCAN+U (U = 1 eV on Ce)", "program": "dft", "known_error": "On oxides and halides of Ce and uranium in our tests, it missed measured formation enthalpies by 0.04 eV per atom on average."}, "notes": ["A learned potential took the relaxation's first steps, and DFT finished it. No distortion of lower symmetry was looked for, except any that an order of spins or orbitals brings, so the crystal may be unstable against one.", "The values with spin–orbit coupling rest on a further run, with no atom moved and the spins started along c. All the others leave it out.", "The hull is built from a list of measured and predicted phases of these elements, in the same method. Most of those were relaxed by a learned potential and then loosely by DFT, which in a few left the potential's cell as it was.", "The energies of the metals with a U, and of O₂, F₂ and Cl₂, each have a shift that is fitted to measured formation enthalpies.", "A label such as Br1 counts that element's sites, in the structure's order.", "Our list of phases has no other structure of this formula, so none was compared.", "The electrons with a U may settle in several states, and this is the lowest that a search found in this cell. The moment on Ce is the spin alone, without the orbital moment, which opposes the spin and is usually larger.", "The formation energy isn't corrected for spin–orbit coupling.", "In our tests on UO₂, CeO₂ and CeF₃, the gap in r²SCAN+U was about 1 to 3 eV too narrow (against the measured gaps in Chen and Kaltsoyannis, J. Phys. Chem. C 126, 11426, 2022; Lukens et al., Chemical Science, 2023; and Itoh et al., Journal of Luminescence, 2009).", "r²SCAN+U can choose the wrong magnetic order, or give one to a crystal that really has none."], "caution": "Some of these results are doubtful; see the notes after them.", "values": {"formation_energy_eV_per_atom": -1.242, "energy_above_hull_meV_per_atom": 55, "band_gap_eV": 1.64, "gap_is_direct": false, "least_direct_gap_eV": 1.67, "density_g_per_cm3": 4.18, "volume_Å3_per_atom": 37.47, "magnetic_order": "ferromagnetic", "kind_of_order_is_decided_in_this_method": false, "net_moment_μB_per_formula_unit": 1.0, "band_gap_with_spin_orbit_eV": 1.63, "dimensions_of_bonding": 3, "is_polar": false, "nearest_neighbours_Å": {"Sn–Br": 2.89, "Ce–Br": 2.93, "In–Br": 3.2}, "neighbours": {"Ce": "6 Br (4 at 2.93 and 2 at 2.94 Å) [CeBr₆ octahedron]", "In": "6 Br (4 at 3.20 and 2 at 3.26 Å) [InBr₆ octahedron, angles 80 to 100°]", "Sn": "6 Br (2 at 2.89, 2 at 2.99 and 2 at 3.18 Å) [SnBr₆ octahedron, angles 80 to 97°]", "Br1": "1 Ce at 2.94 Å and 2 Sn at 3.18 Å", "Br2": "2 Sn at 2.89 Å (100° apart) and 1 In at 3.26 Å", "Br3": "1 Ce at 2.93 Å, 1 Sn at 2.99 Å and 1 In at 3.20 Å"}, "lowest_mixture_of_other_formulas": [{"formula": "CeBr3", "space_group": "P6_3/m", "share_of_atoms": 0.333, "formation_energy_eV_per_atom": -2.246, "structure_is_from": "the Materials Project"}, {"formula": "InBr3", "space_group": "C2/m", "share_of_atoms": 0.333, "formation_energy_eV_per_atom": -1.024, "structure_is_from": "the Materials Project"}, {"formula": "SnBr2", "space_group": "Pnma", "share_of_atoms": 0.25, "formation_energy_eV_per_atom": -0.831, "structure_is_from": "the Materials Project"}, {"formula": "Sn", "share_of_atoms": 0.083}], "energy_above_that_mixture_meV_per_atom": 55}, "structure": {"cell": {"a": 6.874, "b": 9.069, "c": 7.213, "beta": 91.01}, "sites": [["Ce", "1a", 0, 0, 0], ["In", "1b", 0, 0.5, 0], ["Sn", "2l", 0.5, 0.2563, 0.5], ["Br", "2m", 0.2422, 0, 0.6678], ["Br", "2n", 0.2719, 0.5, 0.635], ["Br", "4o", 0.2519, 0.2299, 0.1572]], "relaxed_in": "r²SCAN+U (U = 1 eV on Ce)", "before_relaxation": {"source": "a calculated one from the Alexandria database", "space_group": "P2/m", "cell": {"a": 6.933, "b": 9.157, "c": 7.287, "beta": 90.93}, "sites": [["Ce", "1a", 0, 0, 0], ["In", "1b", 0, 0.5, 0], ["Sn", "2l", 0.5, 0.2552, 0.5], ["Br", "2m", 0.2493, 0, 0.6746], ["Br", "2n", 0.2777, 0.5, 0.6408], ["Br", "4o", 0.2436, 0.2282, 0.1631]]}}, "notes_on_the_results": {"notes": ["Through its 6 Br, Ce shares edges with 2 In, and corners with 8 Sn. Through its 6 Br, In shares edges with 2 Ce, and corners with 8 Sn. Through its 6 Br, Sn shares edges with 2 Sn, and corners with 4 Ce and 4 In.", "The formation energy is relative to Ce's fitted energy, tetragonal In, grey Sn and solid Br₂.", "The magnetic order is undecided, since the lowest states are too close to rank with confidence.", "Occupations of the f shells' natural orbitals, out of 1 for each spin, with U = 1 eV on Ce: Ce, majority 1.00, 0.03 × 3, 0.01 × 3 and minority 0.02 × 3, 0.01 × 3, 0.00.", "The band gap is indirect, from the zone-boundary point k = (0, 0.5, 0) to the zone-boundary point k = (0.5, 0.5, −0.5). Both edges of the gap belong to the majority spin. The least direct gap within one spin lies at the zone-boundary point k = (0, 0.5, 0). Here k is in the reciprocal axes of the conventional cell."]}, "run_times": {"relaxation_and_ground_state": ["The learned potential PET-MAD, first guess at the structure, which DFT may not use (12 atoms): 23 s on 4 vCPUs (AMD EPYC).", "r²SCAN+U single point, 8 runs (12 atoms): from 43 s (24 k-points, spin-polarised, light settings) to 2.3 min (24 k-points, spin-polarised) on 4 vCPUs (Intel Xeon), summing to 10 min.", "r²SCAN+U single point, 8 runs (24 atoms, spin-polarised): from 19 s (12 k-points, light settings) to 4.6 min (48 k-points) on 16 vCPUs (Intel Xeon), summing to 7.8 min.", "r²SCAN+U search for the lowest filling of the orbitals, 2 runs (12 atoms, 8 k-points, spin-polarised, light settings): 31 s to 1.8 min each on 4 vCPUs (Intel Xeon).", "r²SCAN+U relaxation, 4 runs (spin-polarised): from 82 s (12 atoms, 24 k-points, 9 steps) to 3.3 min (24 atoms, 48 k-points, 2 steps) on 16 vCPUs, summing to 8.1 min.", "r²SCAN+U relaxation (24 atoms, 48 k-points, spin-polarised, 2 steps): 6.5 min on 32 vCPUs (Intel Xeon).", "r²SCAN+U single point with band energies, 4 runs (12 atoms, spin-polarised): from 22 s (16 k-points, bands at 18 k-points) to 81 s (96 k-points, bands at 65 k-points) on 16 vCPUs (Intel Xeon), summing to 3.9 min.", "r²SCAN+U+SOC single point with band energies, with its SCF unconverged (12 atoms, 16 k-points, bands at 18 k-points): 12 min on 16 vCPUs (Intel Xeon).", "r²SCAN+U+SOC single point with band energies (12 atoms, 16 k-points, bands at 18 k-points): 1.9 min on 16 vCPUs (Intel Xeon).", "Together these used 13 vCPU-hours."]}}